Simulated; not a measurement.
{"material": "amorphous Zn₅₇In₂₉Sn₉Ga₅ oxide", "family": "amorphous oxide semiconductors", "design": {"base": "Zn", "second": "Sn", "second_percent": 9, "third": "In", "third_percent": 29, "fourth": "Ga", "fourth_percent": 5}, "nominal_atomic_percent": {"Ga": 2.21, "In": 12.83, "O": 55.75, "Sn": 3.98, "Zn": 25.22}, "method": "One cell of this glass, which learned potentials quenched from the melt and DFT then relaxed. One cell's values scatter about the glass's. Springs kept the hot anions from pairing. So fast a quench leaves more disorder than a real glass has, and the composition may really crystallise or unmix. VASP then calculated the cells in r²SCAN+rVV10 at one k-point, without spin. A cell counts as relaxed if no force is over 0.15 eV/Å. A learned potential proposes how the ions follow a strain or a field, and directions in which it slides are pinned. That can leave one cell's modulus a fifth too high. The moduli are Voigt's averages, an upper bound. Neighbours are counted within 1.32 times the cation's usual distance to its three nearest anions, and their means are over the cations. The mean bond length averages each kind of bond's median. The formation energy is from the elements' crystals and molecules, whose runs had their own cutoff and k-meshes, with no correction. The electrons' responses are plain r²SCAN's. ε∞ is from our DFT code, by perturbation theory on a 3×3×3 mesh, with the cells as VASP had relaxed them. The ions' part of κ is VASP's, with Born charges from a finite field at one k-point. The spectrum is VASP's, of independent electrons on a 3×3×3 mesh, with the empty bands raised by HSE06's shift. Tauc's line is fitted where α is 30,000 to 200,000 per cm, and no gap is given where it ends well below the cells' lowest transitions. The index is at 633 nm, from our DFT code's ε∞, with that spectrum's dispersion.", "check_against_measurements": {"summary": "Against measurements on dense films and bulk glasses of oxides and oxynitrides, this method's mean error, and its root-mean-square error in a change, were: density 1% low and 5% (45 cases); Young's modulus 18% low and 21% (29 cases); index 1% high and 3% (34 cases); dielectric constant κ 3% low and 37% (76 cases); Tauc gap 13% low and 23% (31 cases, and 1 with no value). Over amorphous materials of all sorts, they were 1% high and 2% for 50 bond lengths, and 1% high and 13% for 53 coordination numbers. No formation energy or thermal conductivity was compared. Those cases had ε∞ from VASP's finite field at one k-point, so the index and κ with our DFT code's ε∞ haven't been compared with measurements.", "properties": {"density": {"bar": "met", "least_change_taken_as_resolved": "12%"}, "Young's modulus": {"bar": "missed, with an error in a change of 21% (23% among films), against a bar of 11% and 64% for predicting no change", "least_change_taken_as_resolved": "26%"}, "refractive index": {"bar": "missed, with an error in a change of 4.1% among films, against a bar of 3.5% and 19% for predicting no change", "least_change_taken_as_resolved": "7%"}, "dielectric constant κ": {"bar": "missed, with an error in a change of 37% (45% among films), against a bar of 15% and 90% for predicting no change", "least_change_taken_as_resolved": "57%"}, "mean bond length": {"bar": "missed, with an error in a change of 2.7% among films, against a bar of 2% and 22% for predicting no change", "least_change_taken_as_resolved": "4%"}, "mean coordination number": {"bar": "missed, with an error in a change of 13% (15% among films), against a bar of 10% and 69% for predicting no change", "least_change_taken_as_resolved": "17%"}}}, "atoms_in_the_cell": {"Ga": 3, "In": 13, "O": 57, "Sn": 4, "Zn": 25}, "density_g_per_cm3": 6.222, "youngs_modulus_gpa": 122.107, "mean_coordination": 4.8, "mean_bond_length_angstrom": 2.056, "formation_energy_ev_per_atom": -1.696, "static_dielectric_constant": 13.404, "refractive_index": 2.155, "bulk_modulus_gpa": 134.771, "shear_modulus_gpa": 45.258, "electronic_dielectric_constant": 4.353, "hse06_gap_between_levels_at_gamma_ev": 2.082, "failures": [], "structure_from_the_learned_potential": {"cubic_cell_side_angstrom": 10.822, "positions_angstrom": {"Ga": [[9.196, 7.905, 8.696], [5.893, 1.085, 0.282], [1.399, 0.405, 5.031]], "In": [[8.781, 1.973, 0.515], [2.852, 5.924, 10.334], [4.326, 7.381, 1.956], [8.686, 4.427, 3.089], [7.265, 8.964, 6.041], [10.306, 0.239, 8.137], [4.366, 4.271, 2.732], [5.405, 0.588, 8.004], [4.288, 9.585, 4.967], [6.582, 3.66, 5.787], [8.267, 2.828, 8.441], [9.587, 5.487, 10.59], [9.027, 5.954, 6.44]], "O": [[4.121, 1.929, 9.139], [10.762, 4.258, 2.666], [8.375, 8.769, 4.075], [1.134, 10.616, 6.778], [2.409, 5.532, 5.96], [1.976, 7.298, 8.653], [0.429, 1.904, 4.394], [7.374, 5.609, 10.121], [10.396, 1.412, 1.666], [8.871, 6.199, 1.666], [10.775, 4.885, 6.155], [7.792, 3.518, 1.484], [7.869, 7.505, 7.432], [8.046, 0.685, 3.999], [2.996, 5.726, 1.647], [3.279, 8.847, 3.031], [4.71, 4.388, 6.543], [5.736, 5.54, 1.614], [4.661, 4.747, 9.694], [8.885, 0.76, 9.584], [4.647, 5.983, 3.983], [3.982, 7.762, 10.714], [6.841, 2.511, 10.039], [8.346, 8.246, 10.297], [8.167, 6.036, 4.417], [5.69, 7.893, 5.188], [9.947, 6.187, 8.585], [2.646, 2.48, 6.964], [3.126, 0.441, 4.626], [6.805, 1.954, 7.077], [10.636, 7.598, 6.114], [7.404, 0.384, 1.203], [1.034, 1.111, 9.497], [2.638, 3.505, 3.572], [4.934, 6.87, 7.731], [5.015, 2.754, 1.149], [6.381, 8.081, 2.137], [8.502, 3.32, 4.871], [7.588, 4.653, 7.398], [1.85, 3.285, 0.64], [3.63, 10.124, 8.488], [3.051, 8.232, 6.117], [9.676, 2.005, 7.108], [10.65, 9.032, 8.715], [5.754, 10.33, 6.324], [6.106, 10.517, 9.731], [8.918, 10.176, 6.596], [9.726, 3.472, 9.966], [0.326, 10.074, 3.964], [5.74, 3.215, 3.97], [2.131, 0.996, 1.937], [4.27, 0.256, 0.682], [0.957, 9.265, 0.854], [2.014, 4.454, 8.903], [0.706, 6.263, 0.139], [0.479, 7.127, 3.309], [5.459, 10.642, 3.389]], "Sn": [[6.209, 4.183, 0.229], [4.202, 6.479, 5.888], [3.765, 3.66, 8.202], [1.145, 2.661, 2.492]], "Zn": [[9.983, 9.185, 5.225], [4.312, 9.592, 10.312], [0.895, 8.126, 10.195], [0.932, 6.328, 4.998], [6.509, 6.848, 3.726], [6.313, 1.504, 3.563], [1.055, 5.763, 2.012], [2.424, 0.807, 8.082], [3.679, 8.247, 8.14], [7.148, 9.833, 2.822], [9.343, 7.329, 3.195], [8.233, 1.103, 5.886], [10.321, 3.109, 5.633], [9.814, 0.629, 3.358], [6.523, 6.081, 8.404], [3.282, 1.992, 0.378], [0.992, 5.705, 7.742], [1.335, 8.841, 2.691], [0.931, 0.279, 0.495], [7.909, 10.069, 10.338], [3.654, 0.004, 2.588], [1.225, 8.578, 7.129], [7.306, 7.094, 0.75], [0.838, 3.063, 9.817], [2.689, 3.577, 5.434]]}}, "structure_relaxed_by_dft": {"cubic_cell_side_angstrom": 10.802, "positions_angstrom": {"Ga": [[9.18, 7.896, 8.691], [5.886, 1.081, 0.278], [1.403, 0.414, 5.025]], "In": [[8.773, 1.967, 0.509], [2.843, 5.909, 10.312], [4.312, 7.369, 1.965], [8.656, 4.397, 3.089], [7.25, 8.966, 6.029], [10.287, 0.245, 8.122], [4.355, 4.265, 2.722], [5.401, 0.598, 7.988], [4.282, 9.575, 4.949], [6.572, 3.675, 5.768], [8.25, 2.84, 8.422], [9.563, 5.485, 10.576], [9.012, 5.96, 6.439]], "O": [[4.109, 1.923, 9.134], [10.728, 4.249, 2.657], [8.36, 8.73, 4.069], [1.129, 10.593, 6.769], [2.404, 5.518, 5.957], [1.98, 7.285, 8.642], [0.421, 1.901, 4.379], [7.363, 5.588, 10.094], [10.379, 1.414, 1.663], [8.84, 6.172, 1.675], [10.748, 4.879, 6.134], [7.775, 3.504, 1.471], [7.842, 7.51, 7.429], [8.025, 0.658, 3.979], [2.991, 5.717, 1.642], [3.272, 8.835, 3.034], [4.689, 4.363, 6.513], [5.734, 5.536, 1.602], [4.643, 4.733, 9.683], [8.868, 0.758, 9.565], [4.636, 5.984, 3.964], [3.988, 7.737, 10.696], [6.817, 2.506, 10.005], [8.336, 8.212, 10.306], [8.138, 5.989, 4.435], [5.682, 7.877, 5.192], [9.93, 6.174, 8.569], [2.635, 2.464, 6.958], [3.135, 0.467, 4.624], [6.793, 1.963, 7.059], [10.611, 7.578, 6.107], [7.401, 0.379, 1.203], [1.031, 1.104, 9.483], [2.627, 3.507, 3.564], [4.904, 6.829, 7.724], [5.0, 2.75, 1.152], [6.356, 8.074, 2.138], [8.482, 3.261, 4.86], [7.571, 4.659, 7.375], [1.846, 3.302, 0.638], [3.634, 10.103, 8.48], [3.042, 8.222, 6.098], [9.675, 2.019, 7.114], [10.633, 9.026, 8.705], [5.73, 10.316, 6.314], [6.107, 10.485, 9.701], [8.901, 10.175, 6.582], [9.704, 3.473, 9.947], [0.329, 10.055, 3.959], [5.744, 3.226, 3.949], [2.123, 0.997, 1.923], [4.26, 0.252, 0.669], [0.904, 9.236, 0.868], [2.011, 4.444, 8.885], [0.703, 6.245, 0.134], [0.484, 7.108, 3.306], [5.449, 10.624, 3.383]], "Sn": [[6.193, 4.172, 0.22], [4.189, 6.47, 5.869], [3.757, 3.651, 8.187], [1.141, 2.659, 2.481]], "Zn": [[9.966, 9.17, 5.22], [4.324, 9.559, 10.293], [0.898, 8.111, 10.176], [0.931, 6.305, 4.985], [6.52, 6.849, 3.73], [6.305, 1.508, 3.54], [1.052, 5.745, 2.004], [2.423, 0.793, 8.071], [3.679, 8.235, 8.121], [7.141, 9.817, 2.806], [9.334, 7.305, 3.181], [8.231, 1.132, 5.856], [10.32, 3.104, 5.625], [9.8, 0.63, 3.351], [6.519, 6.096, 8.389], [3.272, 1.991, 0.356], [0.992, 5.688, 7.72], [1.333, 8.826, 2.699], [0.921, 0.268, 0.493], [7.905, 10.039, 10.326], [3.652, 0.022, 2.571], [1.228, 8.561, 7.119], [7.262, 7.062, 0.758], [0.832, 3.059, 9.792], [2.72, 3.555, 5.424]]}}, "run_times": ["r²SCAN response to a field in our DFT code, 4 runs (97 to 102 atoms): 27 to 36 s each on one H100."]}